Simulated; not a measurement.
{"formula": "As16Te3", "space_group": "R-3m", "property": "relaxed structure and formation energy", "method": {"name": "r²SCAN+rVV10", "program": "dft", "known_error": "On layered crystals in our tests, it missed measured formation enthalpies by 0.08 eV per atom and volumes by 1.9% on average. Its competing phases and elements may have used any of our builds. Put on one zero, their energies agreed within 0.13 meV per atom in nine of ten, but about one magnetic run in fifty ended in another state."}, "notes": ["The values with spin–orbit coupling rest on a further run, with no atom moved. All the others leave it out.", "The hull is built from a list of measured and predicted phases of these elements, in the same method. Most of those were relaxed by a learned potential and then loosely by DFT, which in a few left the potential's cell as it was.", "The states at the Fermi level are averaged over about 0.1 eV.", "A label such as As1 counts that element's sites, in the structure's order.", "The formation energy is relative to grey As and trigonal Te.", "Our list of phases has no other structure of this formula, so none was compared."], "structure": {"cell": {"a": 3.826, "c": 105.458}, "sites": [["As", "6c", 0, 0, 0.0619], ["As", "6c", 0, 0, 0.1067], ["As", "6c", 0, 0, 0.1607], ["As", "6c", 0, 0, 0.2055], ["As", "6c", 0, 0, 0.2594], ["As", "6c", 0, 0, 0.315], ["As", "6c", 0, 0, 0.4282], ["As", "6c", 0, 0, 0.473], ["Te", "3a", 0, 0, 0], ["Te", "6c", 0, 0, 0.3675]], "relaxed_in": "r²SCAN+rVV10", "before_relaxation": {"source": "a guess, made by putting other elements into another crystal's structure, and relaxing or resizing it with learned potentials", "space_group": "R-3m", "cell": {"a": 3.799, "c": 112.659}, "sites": [["As", "6c", 0, 0, 0.0627], ["As", "6c", 0, 0, 0.1077], ["As", "6c", 0, 0, 0.161], ["As", "6c", 0, 0, 0.203], ["As", "6c", 0, 0, 0.2591], ["As", "6c", 0, 0, 0.3157], ["As", "6c", 0, 0, 0.4296], ["As", "6c", 0, 0, 0.475], ["Te", "3a", 0, 0, 0], ["Te", "6c", 0, 0, 0.3661]]}}, "values": {"formation_energy_eV_per_atom": 0.029, "energy_above_hull_meV_per_atom": 31, "cohesive_energy_eV_per_atom": 2.94, "band_gap_eV": 0.0, "states_at_fermi_level_per_eV_per_atom": 0.09, "unenhanced_sommerfeld_coefficient_mJ_per_K2_per_mol_of_atoms": 0.22, "density_g_per_cm3": 5.89, "volume_Å3_per_atom": 23.45, "magnetic_order": "none", "formation_energy_with_spin_orbit_eV_per_atom": 0.03, "band_gap_with_spin_orbit_eV": 0.0, "states_at_fermi_level_with_spin_orbit_per_eV_per_atom": 0.1, "dimensions_of_bonding": 2, "is_polar": false, "nearest_neighbours_Å": {"As–As": 2.54, "As–Te": 2.77}, "neighbours": {"As1, As2, As3, As4, As5, As7 and As8": "3 As at 2.54 to 2.55 Å", "As6": "6 Te (3 at 2.77 and 3 at 2.94 Å)", "Te1": "6 As at 2.94 Å", "Te2": "3 As at 2.77 Å"}, "lowest_mixture_of_other_formulas": [{"formula": "As", "share_of_atoms": 0.737}, {"formula": "As2Te3", "space_group": "C2/m", "share_of_atoms": 0.263, "formation_energy_eV_per_atom": -0.007, "structure_is_from": "the Materials Project"}], "energy_above_that_mixture_meV_per_atom": 31}, "notes_on_the_results": {"notes": ["DFT reaches this structure both by itself and after a learned potential has taken the relaxation's first steps. No distortion of lower symmetry was looked for, except any that an order of spins or orbitals brings, so the crystal may be unstable against one.", "Through its 6 As, Te1 shares edges with 12 Te, and corners with 6 Te (Te–As–Te 176°). Through its 3 As, Te2 shares edges with 3 Te, and corners with 9 Te (Te–As–Te 88 to 176°).", "The strongest bonds, judged by their lengths, form layers, and the shortest contact between those is As–As at 3.13 Å.", "No moments survive from a start with parallel spins.", "It has no gap, as the valence and conduction bands overlap, by at least 0.46 eV.", "With spin–orbit coupling it has no gap, as the valence and conduction bands overlap by at least 0.39 eV. Without it there is none, as they overlap by at least 0.46 eV. The two overlaps come from different k-points, so a change in them needn't all be the coupling's."]}, "run_times": {"relaxation_and_ground_state": ["The learned potential PET-MAD, first guess at the structure, which DFT may not use (19 atoms): 22 s on 4 vCPUs (AMD EPYC).", "r²SCAN+rVV10 single point, 4 runs (19 atoms): from 7 s (100 k-points, light settings) to 14 s (49 k-points, spin-polarised) on 16 vCPUs (AMD EPYC), summing to 42 s.", "r²SCAN+rVV10 relaxation, 5 runs (19 atoms): from 7 s (49 k-points, 2 steps) to 38 s (100 k-points, 11 steps) on 16 vCPUs (AMD EPYC), summing to 1.8 min.", "r²SCAN+rVV10 single point with band energies, 4 runs (19 atoms, 100 k-points): from 12 s (bands at 11 k-points) to 40 s (bands at 196 k-points) on 16 vCPUs (AMD EPYC), summing to 88 s.", "r²SCAN+rVV10 single point with density of states (19 atoms, 64 k-points, 512-point k-mesh for the density of states): 16 s on 16 vCPUs (AMD EPYC).", "r²SCAN+rVV10+SOC single point with density of states (19 atoms, 64 k-points, 512-point k-mesh for the density of states): 43 s on 16 vCPUs (AMD EPYC).", "r²SCAN+rVV10+SOC single point with band energies (19 atoms, 64 k-points, bands at 11 k-points): 29 s on 16 vCPUs (AMD EPYC).", "Together these used 89 vCPU-minutes."]}}